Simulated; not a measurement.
{"material": "amorphous Nd₀.₇Ca₀.₃O₁.₃₅ on GaN", "family": "amorphous insulators on GaN and silicon carbide", "design": {"channel": "GaN", "host": "Nd", "guest": "Ca", "share": 0.3, "nitrogen": 0}, "what": "one cell of amorphous Nd₀.₇Ca₀.₃O₁.₃₅", "formula": "Ca12Nd28O54", "method": "Quenched from the melt with the learned potential PET-MAD, which also gave the vibrations, and relaxed with its cell in r²SCAN (our DFT code). The gap with vibrations is from one snapshot, so its difference from the gap at rest is noisy. A gap is at Γ. It passes over one filled level for every 20 anions, and up to as many empty ones that are spread over fewer than ten atoms. The optical permittivity is from r²SCAN in VASP.", "check_against_measurements": {"summary": "Barriers for holes were compared with 18 photoemission values from three groups, mostly of simple oxides on GaN. A change of insulator within one group's values was 0.63 eV off, against 1.03 eV for predicting no change, but among the metal oxides alone it was hardly better than predicting no change. Barriers for electrons failed the same check (1.6 eV off, no better than no change), and oxynitrides, the interface's own dipole and the other properties are unchecked.", "properties": {"barrier for holes": {"bar": "missed, with an error in a change of 0.63 eV, where 0.5 was allowed and predicting no change gives 1.03", "least_change_taken_as_resolved": "0.65 eV"}}, "failed": {"barrier for electrons": "an error in a change of 1.63 eV, against a bar of 0.50 and 1.60 for predicting no change"}}, "known_limit": "Against 12 measured cases on GaN and SiC, ten of this method's conduction edges were within about 0.8 eV, as often high as low. MgO's was about 3 eV too low, and that of an oxide of Al and Ti 1.5 eV too high. So a change in the barrier for electrons between insulators was no better than predicting none. Where our DFT code holds a lanthanide's 4f shell in the core, it uses pslibrary's PAW files with an added f projector. That projector was set by agreement with VASP, so a repeat in VASP isn't wholly independent.", "caveats": ["The learned potential treated Nd as La. DFT has Nd with its 4f shell in the core, so the edges leave out any 4f levels.", "By our own rule, a cell is partly crystallised if its cations' strongest Bragg peak is over half a perfect crystal's. Glassy ones have 0.15 to 0.4 of it, and some lie between.", "The hybrid's gaps of these glasses can miss those of real films by about 2 eV either way. Silica's is 9.9 eV against a measured 8.9 (Afanas'ev and Stesmans, 2000), and MgO's barriers on GaN are 2.3 eV for holes and 0.1 for electrons, against a measured 1.2 and 2.8 (Supardan and colleagues, 2019)."], "quench_ps": 14.4, "partly_crystallised": false, "density_g_cm3": 5.591, "optical_permittivity_zz": 3.886, "gap_ev": {"r2scan": 3.251, "hse06": 4.206, "dielectric_dependent_pbe0": 4.997, "dielectric_dependent_pbe0_with_vibrations": 4.952}, "cations": {"Ca": {"anions_around": 5.25, "median_bond_angstrom": 2.343}, "Nd": {"anions_around": 5.786, "median_bond_angstrom": 2.382}}, "largest_force_left_ev_angstrom": 0.05, "structure_from_learned_potential": {"lattice_angstrom": [[11.861, 0.0, 0.0], [0.0, 11.861, 0.0], [0.0, 0.0, 11.861]], "sites_fractional": [["Ca", 0.0874, 0.6843, 0.5286], ["Nd", 0.443, 0.1248, 0.3995], ["Nd", 0.9753, 0.1303, 0.2198], ["Ca", 0.3541, 0.0479, 0.8704], ["Nd", 0.0063, 0.3554, 0.4479], ["Ca", 0.4191, 0.8704, 0.2451], ["Nd", 0.1663, 0.9989, 0.4329], ["Nd", 0.1819, 0.6368, 0.2048], ["O", 0.734, 0.027, 0.8077], ["Ca", 0.9032, 0.5787, 0.3048], ["O", 0.1196, 0.2842, 0.5973], ["O", 0.5363, 0.027, 0.2392], ["Nd", 0.448, 0.5039, 0.6641], ["Nd", 0.3023, 0.2214, 0.6602], ["O", 0.9972, 0.5717, 0.1357], ["O", 0.7879, 0.9579, 0.5089], ["O", 0.4213, 0.3198, 0.5251], ["Nd", 0.3881, 0.8603, 0.6107], ["O", 0.7226, 0.2546, 0.0002], ["Nd", 0.6313, 0.1028, 0.6591], ["Nd", 0.6366, 0.3773, 0.4416], ["O", 0.6513, 0.3806, 0.2551], ["Ca", 0.352, 0.7383, 0.9493], ["O", 0.6204, 0.3973, 0.7863], ["O", 0.1761, 0.852, 0.5738], ["Nd", 0.3356, 0.146, 0.1346], ["Nd", 0.0048, 0.6133, 0.9523], ["O", 0.4977, 0.4365, 0.0026], ["Nd", 0.5941, 0.895, 0.8749], ["Nd", 0.9089, 0.8533, 0.3779], ["O", 0.9868, 0.2491, 0.8077], ["Ca", 0.6493, 0.9619, 0.3799], ["O", 0.7771, 0.7335, 0.3125], ["Nd", 0.3032, 0.4581, 0.95], ["O", 0.9022, 0.7325, 0.5583], ["O", 0.2794, 0.79, 0.143], ["Nd", 0.5189, 0.5077, 0.1803], ["Nd", 0.8275, 0.5605, 0.619], ["O", 0.7114, 0.5628, 0.0745], ["Nd", 0.5294, 0.2654, 0.9148], ["O", 0.286, 0.409, 0.7483], ["O", 0.3269, 0.2479, 0.9567], ["O", 0.5358, 0.7061, 0.2417], ["O", 0.7994, 0.0366, 0.2755], ["O", 0.4705, 0.1584, 0.7541], ["O", 0.1482, 0.2143, 0.1503], ["O", 0.2342, 0.0232, 0.0117], ["O", 0.5421, 0.7431, 0.9932], ["O", 0.1921, 0.6278, 0.9875], ["O", 0.8115, 0.2179, 0.6292], ["Nd", 0.5598, 0.6818, 0.4367], ["Ca", 0.7819, 0.3859, 0.1275], ["O", 0.4269, 0.5915, 0.8359], ["O", 0.4894, 0.505, 0.3786], ["Nd", 0.083, 0.4126, 0.7429], ["O", 0.5118, 0.0714, 0.9919], ["O", 0.9626, 0.9596, 0.7358], ["O", 0.0434, 0.7049, 0.348], ["Nd", 0.1198, 0.9008, 0.0907], ["Nd", 0.3192, 0.4086, 0.3743], ["O", 0.8897, 0.4854, 0.8011], ["O", 0.1282, 0.4584, 0.3405], ["O", 0.727, 0.9176, 0.032], ["Ca", 0.0026, 0.1332, 0.6625], ["O", 0.1063, 0.4035, 0.9572], ["O", 0.05, 0.9486, 0.2711], ["O", 0.1858, 0.0939, 0.7713], ["O", 0.6338, 0.5426, 0.5674], ["O", 0.8307, 0.4573, 0.4472], ["O", 0.9876, 0.0602, 0.0356], ["O", 0.0237, 0.5132, 0.5868], ["O", 0.407, 0.666, 0.5644], ["O", 0.0191, 0.8107, 0.9423], ["Ca", 0.1378, 0.9048, 0.7668], ["Nd", 0.6728, 0.084, 0.1142], ["O", 0.7212, 0.7386, 0.811], ["O", 0.0102, 0.1349, 0.4368], ["O", 0.2973, 0.0203, 0.2939], ["Nd", 0.8037, 0.3026, 0.8136], ["O", 0.9297, 0.3256, 0.2395], ["Nd", 0.1172, 0.1877, 0.9443], ["Ca", 0.8196, 0.1339, 0.4539], ["Nd", 0.8076, 0.8635, 0.6764], ["Ca", 0.8845, 0.9576, 0.9184], ["O", 0.4887, 0.87, 0.4292], ["O", 0.3965, 0.2685, 0.2768], ["O", 0.6283, 0.1516, 0.4592], ["O", 0.3412, 0.8694, 0.8101], ["Ca", 0.0891, 0.3924, 0.1569], ["O", 0.3094, 0.4924, 0.1782], ["O", 0.5737, 0.9166, 0.6723], ["Nd", 0.6905, 0.7498, 0.1308], ["Nd", 0.6196, 0.5777, 0.8924], ["O", 0.3242, 0.0591, 0.5393]]}, "structure_after_r2scan": {"lattice_angstrom": [[11.303, -0.18, 0.047], [-0.18, 11.894, 0.182], [0.047, 0.182, 11.9]], "sites_fractional": [["Ca", 0.1425, 0.665, 0.5265], ["Nd", 0.4764, 0.0961, 0.3865], ["Nd", 0.9719, 0.1278, 0.2296], ["Ca", 0.3544, 0.0514, 0.874], ["Nd", 0.0075, 0.3522, 0.4555], ["Ca", 0.4131, 0.866, 0.2366], ["Nd", 0.1714, 0.0179, 0.4343], ["Nd", 0.1663, 0.6219, 0.2011], ["O", 0.7239, 0.0185, 0.8118], ["Ca", 0.8745, 0.5619, 0.3083], ["O", 0.1194, 0.2808, 0.604], ["O", 0.5373, 0.0165, 0.2218], ["Nd", 0.4409, 0.5089, 0.6649], ["Nd", 0.3103, 0.2277, 0.6516], ["O", 0.9821, 0.5437, 0.1478], ["O", 0.7868, 0.944, 0.4863], ["O", 0.4144, 0.3606, 0.5317], ["Nd", 0.3915, 0.8674, 0.6013], ["O", 0.7181, 0.2629, 0.9942], ["Nd", 0.6255, 0.1051, 0.6611], ["Nd", 0.6271, 0.3965, 0.4348], ["O", 0.685, 0.4755, 0.2588], ["Ca", 0.3418, 0.7342, 0.9501], ["O", 0.6161, 0.4093, 0.7769], ["O", 0.1739, 0.8624, 0.5604], ["Nd", 0.344, 0.1387, 0.1367], ["Nd", 0.9737, 0.5948, 0.9648], ["O", 0.5097, 0.4473, 0.0097], ["Nd", 0.5854, 0.8759, 0.8683], ["Nd", 0.9363, 0.8254, 0.404], ["O", 0.9852, 0.2438, 0.8169], ["Ca", 0.6742, 0.9094, 0.3257], ["O", 0.8004, 0.7476, 0.2973], ["Nd", 0.2996, 0.461, 0.9566], ["O", 0.9018, 0.7294, 0.5766], ["O", 0.2645, 0.7829, 0.1428], ["Nd", 0.5184, 0.5563, 0.1675], ["Nd", 0.8342, 0.5558, 0.6228], ["O", 0.7641, 0.5702, 0.0286], ["Nd", 0.5203, 0.2798, 0.9158], ["O", 0.2915, 0.3974, 0.7595], ["O", 0.3214, 0.2569, 0.9692], ["O", 0.5637, 0.7367, 0.2448], ["O", 0.7782, 0.068, 0.2649], ["O", 0.4736, 0.1711, 0.7578], ["O", 0.1511, 0.2081, 0.1562], ["O", 0.2281, 0.0164, 0.0159], ["O", 0.5457, 0.7146, 0.0078], ["O", 0.177, 0.6258, 0.9793], ["O", 0.8104, 0.2026, 0.644], ["Nd", 0.5398, 0.6833, 0.4348], ["Ca", 0.7844, 0.3951, 0.1242], ["O", 0.4174, 0.5947, 0.8358], ["O", 0.471, 0.5245, 0.3574], ["Nd", 0.0865, 0.4052, 0.7484], ["O", 0.4995, 0.0955, 0.9986], ["O", 0.9629, 0.947, 0.7443], ["O", 0.059, 0.6817, 0.3575], ["Nd", 0.1019, 0.8986, 0.1092], ["Nd", 0.328, 0.3917, 0.3535], ["O", 0.8909, 0.4834, 0.8019], ["O", 0.1372, 0.4445, 0.3398], ["O", 0.712, 0.9129, 0.0261], ["Ca", 0.9977, 0.1325, 0.6738], ["O", 0.0972, 0.395, 0.9634], ["O", 0.0475, 0.9488, 0.2878], ["O", 0.1898, 0.0972, 0.7712], ["O", 0.6274, 0.556, 0.5573], ["O", 0.8285, 0.4445, 0.4662], ["O", 0.9737, 0.0575, 0.0454], ["O", 0.0364, 0.5112, 0.5917], ["O", 0.3718, 0.6711, 0.5571], ["O", 0.9495, 0.7863, 0.0207], ["Ca", 0.1495, 0.9132, 0.7471], ["Nd", 0.6766, 0.0834, 0.092], ["O", 0.712, 0.7441, 0.8045], ["O", 0.0115, 0.1442, 0.4358], ["O", 0.2998, 0.0161, 0.2936], ["Nd", 0.7993, 0.303, 0.8132], ["O", 0.9189, 0.3142, 0.2519], ["Nd", 0.1172, 0.1842, 0.9546], ["Ca", 0.8071, 0.1293, 0.4475], ["Nd", 0.7967, 0.8678, 0.6674], ["Ca", 0.8789, 0.9502, 0.9202], ["O", 0.4927, 0.8786, 0.4275], ["O", 0.4257, 0.2501, 0.28], ["O", 0.6257, 0.1958, 0.4739], ["O", 0.3572, 0.873, 0.8093], ["Ca", 0.0858, 0.3798, 0.1618], ["O", 0.3117, 0.4944, 0.1651], ["O", 0.5783, 0.913, 0.667], ["Nd", 0.74, 0.7442, 0.1075], ["Nd", 0.6225, 0.5751, 0.8863], ["O", 0.3453, 0.0654, 0.5392]]}, "run_times": ["r²SCAN and HSE06 on the channel's crystal in our DFT code (4 atoms): 11 s on 16 vCPUs (Intel Xeon).", "melt, quench and vibrations of the glass with PET-MAD, 6 runs (94 atoms): 1,432 to 1,549 s each on 4 vCPUs (AMD EPYC).", "r²SCAN relaxation of the glass in our DFT code, 6 runs (94 atoms): 232 to 906 s each on 16 vCPUs (AMD EPYC, Intel Xeon).", "levels of the glass in our DFT code, once with HSE06 and twice with dielectric-dependent PBE0, 6 runs (94 atoms): 239 to 654 s each on 16 vCPUs (AMD EPYC, Intel Xeon).", "melt and quench of the insulator on the channel with PET-MAD, 10 runs (278 atoms): 855 to 1,534 s each on 16 vCPUs (AMD EPYC, Intel Xeon).", "r²SCAN relaxation of the stack in our DFT code, 10 runs (368 atoms): 511 to 2,092 s each on 16 vCPUs (AMD EPYC, Intel Xeon)."]}